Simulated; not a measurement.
{"formula": "NiPt", "space_group": "R-3m", "property": "electric field gradients and quadrupole couplings", "method": {"name": "r²SCAN", "program": "our DFT code", "known_error": "These runs use our DFT code's usual PAW data, as the ground state did."}, "notes": ["The gradients are for atoms at rest. Vzz is the tensor's principal value of largest size. A coupling is the size of eQVzz/h, for the isotope's tabulated quadrupole moment Q (Stone, IAEA, INDC(NDS)-0833, 2021).", "Spin–orbit coupling is left out, which can move the gradients at and beside Pt. In our tests it moved some heavy elements' by next to nothing, and Bi's in Bi₂Se₃ by over half.", "We haven't compared a gradient at Pt with measurement, so the known error doesn't cover it.", "The gradients are those of the magnetic state, whose order, uneven filling of the orbitals or slight distortion can give a site a gradient or an asymmetry that the structure's symmetry forbids. Where it makes a site's atoms differ, the largest is given. An NQR line leaves out the hyperfine field of that order, which would split it.", "The remaining notes are on the crystal's structure and ground state.", "r²SCAN can give a metal moments that are too large, or that the real one lacks, and can choose the wrong order."], "caution": "Some of these results are doubtful; see the notes after them.", "values": {"sites": {"Ni": {"Vzz_1e21_V_per_m2": -2.67, "asymmetry": 0.0, "isotope": "61Ni", "quadrupole_coupling_size_MHz": 10.5, "highest_NQR_line_MHz": 5.23}, "Pt": {"Vzz_1e21_V_per_m2": 2.32, "asymmetry": 0.0, "Vzz_axis": "along c"}}}, "structure": {"cell": {"a": 2.702, "c": 12.707}, "sites": [["Ni", "3a", 0, 0, 0], ["Pt", "3b", 0, 0, 0.5]], "relaxed_in": "r²SCAN", "starting_structure": "a calculated one from the Materials Project"}, "ground_state": {"method": "r²SCAN", "program": "our DFT code", "energy_above_hull_meV_per_atom": 20, "magnetic_order": "ferromagnetic"}, "notes_on_the_results": {"notes": ["By Löwdin's projections in our DFT code, Pt's d orbitals hold 9.01 electrons, and dxy + dx²−y² − (dxz + dyz)/2 − dz² is −0.11, with z along the axis of Vzz. These counts move charge from anions to cations, so they compare only between sites with like neighbours, and to about 0.03 electron. A positive imbalance makes Vzz more positive, but uneven p orbitals, which aren't counted, often outweigh it.", "The gradient at Pt is what is left of large parts that cancel.", "The gradient at Ni is less sure than the known error says. In our repeats of gradients over 0.3 × 10²¹ V/m² that passed our other checks, our DFT code's and VASP's sizes differed by over a quarter at 17 of 48 sites of Ni, against 4% of the sites of most other elements.", "At Ni, a coarser mesh of k-points may change the gradient by up to a quarter, or by 0.04 × 10²¹ V/m² where it is small.", "The remaining notes are on the crystal's structure and ground state.", "The crystal lies 20 meV per atom above another structure of this formula, one from the Materials Project in space group P4/mmm."]}, "run_times": {"this_property": ["Our DFT code, r²SCAN single point with electric field gradients (2 atoms, 37,044 k-points, spin-polarised): 2.4 min on 16 vCPUs (Intel Xeon).", "Our DFT code, r²SCAN single point with electric field gradients on a coarser k-mesh as a check (2 atoms, 16,384 k-points, spin-polarised): 1.9 min on 4 vCPUs (Intel Xeon).", "Our DFT code, r²SCAN single point (2 atoms, 8,788 k-points, spin-polarised): 34 s on 4 vCPUs (AMD EPYC).", "Together these used 47 vCPU-minutes."]}}